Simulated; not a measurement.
{"formula": "Cs2TlMnBr6", "space_group": "Fm-3m", "property": "relaxed structure and formation energy", "method": {"name": "r²SCAN+U+rVV10 (U = 1.7 eV on Mn)", "program": "our DFT code", "known_error": "On oxides and halides with a U in our tests, it missed measured formation enthalpies by 0.03 eV per atom and volumes by 2% on average. Its competing phases and elements may have used any of our builds. Put on one zero, their energies agreed within 0.13 meV per atom in nine of ten, but about one magnetic run in fifty ended in another state."}, "notes": ["A learned potential took the relaxation's first steps, and DFT finished it. No distortion of lower symmetry was looked for, except any that an order of spins or orbitals brings, so the crystal may be unstable against one.", "The values with spin–orbit coupling rest on a further run, with no atom moved and the spins started along c. All the others leave it out. In our tests on six compounds, our DFT code and VASP differed by 0.01 eV per atom on average in the coupling's effect on the formation energy.", "The hull is built from a list of measured and predicted phases of these elements, in the same method. Most of those were relaxed by a learned potential and then loosely by DFT, which in a few left the potential's cell as it was.", "The energies of the metals with a U, and of O₂, F₂ and Cl₂, each have a shift that is fitted to measured formation enthalpies.", "The states at the Fermi level are averaged over about 0.1 eV.", "The formation energy is relative to bcc Cs, hcp Tl, Mn's fitted energy and solid Br₂.", "Our list of phases has no other structure of this formula, so none was compared.", "r²SCAN+U+rVV10 can choose the wrong magnetic order, or give one to a crystal that really has none."], "caution": "Some of these results are doubtful; see the notes after them.", "values": {"formation_energy_eV_per_atom": -1.437, "energy_above_hull_meV_per_atom": 35, "band_gap_eV": 0.0, "states_at_fermi_level_per_eV_per_atom": 0.16, "unenhanced_sommerfeld_coefficient_mJ_per_K2_per_mol_of_atoms": 0.38, "density_g_per_cm3": 4.86, "volume_Å3_per_atom": 34.35, "magnetic_order": "antiferromagnetic", "kind_of_order_is_decided_in_this_method": true, "net_moment_μB_per_formula_unit": 0.0, "formation_energy_with_spin_orbit_eV_per_atom": -1.422, "band_gap_with_spin_orbit_eV": 0.0, "states_at_fermi_level_with_spin_orbit_per_eV_per_atom": 0.16, "dimensions_of_bonding": 3, "is_polar": false, "nearest_neighbours_Å": {"Mn–Br": 2.62, "Tl–Br": 2.93, "Cs–Br": 3.93}, "neighbours": {"Cs": "12 Br at 3.93 Å [CsBr₁₂ cuboctahedron]", "Tl": "6 Br at 2.93 Å [TlBr₆ octahedron]", "Mn": "6 Br at 2.62 Å [MnBr₆ octahedron]", "Br": "1 Mn at 2.62 Å, 1 Tl at 2.93 Å (Mn–Br–Tl 180°) and 4 Cs at 3.93 Å"}, "lowest_mixture_of_other_formulas": [{"formula": "CsMnBr3", "space_group": "P6_3/mmc", "share_of_atoms": 0.5, "formation_energy_eV_per_atom": -1.643, "structure_is_from": "the Materials Project"}, {"formula": "Cs11Tl6Br29", "space_group": "C2", "share_of_atoms": 0.383, "formation_energy_eV_per_atom": -1.36, "structure_is_by_analogy": true}, {"formula": "TlBr", "space_group": "Pm-3m", "share_of_atoms": 0.1, "formation_energy_eV_per_atom": -0.954, "structure_is_from": "the Materials Project"}, {"formula": "CsBr", "space_group": "Pm-3m", "share_of_atoms": 0.017, "formation_energy_eV_per_atom": -2.06, "structure_is_from": "the Materials Project"}], "energy_above_that_mixture_meV_per_atom": 35}, "structure": {"cell": {"a": 11.117}, "sites": [["Cs", "8c", 0.25, 0.25, 0.25], ["Tl", "4a", 0, 0, 0], ["Mn", "4b", 0.5, 0.5, 0.5], ["Br", "24e", 0.264, 0, 0]], "relaxed_in": "r²SCAN+U+rVV10 (U = 1.7 eV on Mn)", "before_relaxation": {"source": "a calculated one from the Alexandria database", "space_group": "Fm-3m", "cell": {"a": 11.383}, "sites": [["Cs", "8c", 0.25, 0.25, 0.25], ["Tl", "4a", 0, 0, 0], ["Mn", "4b", 0.5, 0.5, 0.5], ["Br", "24e", 0.273, 0, 0]]}}, "notes_on_the_results": {"notes": ["Through its 6 Br, Tl shares corners with 6 Mn. Through its 6 Br, Mn shares corners with 6 Tl. That count leaves out Cs.", "In its magnetic order, a distortion strains the crystal by up to 0.2%, which is averaged out in the structure that is given.", "Occupations of the d shells' natural orbitals, out of 1 for each spin, with U = 1.7 eV on Mn: Mn, majority 1.00 × 3, 0.96, 0.94 and minority 0.13, 0.12, 0.03 × 3.", "The electrons with a U may settle in several states, and this is the lowest that a search found in this cell.", "It has no gap, as the valence and conduction bands overlap, by at least 0.41 eV.", "With spin–orbit coupling it has no gap, as the valence and conduction bands overlap by at least 0.38 eV. Without it there is none, as they overlap by at least 0.41 eV. The two overlaps come from different k-points, so a change in them needn't all be the coupling's.", "The crystal comes out as a metal with its U, which suits insulators: a U favours moments, and an order of charges or orbitals that would open a gap can be missed."]}, "run_times": {"relaxation_and_ground_state": ["The learned potential PET-OMat, first guess at the structure, which DFT may not use (10 atoms): 8 s on 4 vCPUs (Intel Xeon).", "Our DFT code, r²SCAN+U+rVV10 single point, 9 runs (spin-polarised): from 13 s (10 atoms, 3×3×3 k-mesh) to 23 s (10 atoms, 4×4×4 k-mesh, light settings) on 4 vCPUs (Intel Xeon), summing to 2.9 min.", "Our DFT code, r²SCAN+U+rVV10 single point, 6 runs (spin-polarised): from 10 s (10 atoms, 7×7×7 k-mesh) to 21 s (20 atoms, 216 k-points) on 16 vCPUs, summing to 95 s.", "Our DFT code, r²SCAN+U+rVV10 search for the lowest filling of the orbitals, 2 runs (spin-polarised, light settings): 31 s (10 atoms, 2×2×2 k-mesh) and 32 s (20 atoms, 4 k-points) on 4 vCPUs (Intel Xeon).", "Our DFT code, r²SCAN+U+rVV10 relaxation, 2 runs (spin-polarised): 19 s (10 atoms, 5×5×5 k-mesh, 8 steps) and 46 s (20 atoms, 64 k-points, 4 steps) on 16 vCPUs (Intel Xeon).", "Our DFT code, r²SCAN+U+rVV10 single point with band energies, 2 runs (20 atoms, 216 k-points, spin-polarised): 39 s (bands at 25 k-points) and 49 s (bands at 58 k-points) on 16 vCPUs (Intel Xeon).", "Our DFT code, r²SCAN+U+rVV10 single point with density of states (20 atoms, 32 k-points, 256-point k-mesh for the density of states, spin-polarised): 22 s on 16 vCPUs (AMD EPYC).", "Our DFT code, r²SCAN+U+rVV10+SOC single point with density of states (20 atoms, 32 k-points, 256-point k-mesh for the density of states): 1.8 min on 16 vCPUs (Intel Xeon).", "Our DFT code, r²SCAN+U+rVV10+SOC single point with band energies (20 atoms, 32 k-points, bands at 12 k-points): 36 s on 16 vCPUs (Intel Xeon).", "Together these used 2.1 vCPU-hours."]}}